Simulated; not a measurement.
{"material": "amorphous SiO₂/largely crystalline HfO₂ with an oxide layer of 75% B and 25% Ag", "family": "dipole layers between amorphous silica and largely crystalline hafnia", "design": {"dopant": "Ag", "codopant": "B", "share": 75}, "added_cations_1e14_per_cm2": {"Ag": 1.81, "B": 5.44}, "method": "Learned potentials made this structure. NEP89 quenched the two films, and PET-MAD relaxed them, and then, with every mass set to 25 u, melted the middle of the stack at 5000 K, held it at 3200 K for 4.5 ps, cooled it to 1400 K in 9 ps and then to 100 K, and relaxed it. r²SCAN at 500 eV (PAW, Γ point, dipole correction) then relaxed it for up to 12 steps, towards 0.12 eV/Å. Atoms tagged 0 stayed where the potentials put them, and those tagged 2 moved as one body. The undoped stacks' and crystalline oxides' values were calculated beforehand in the DFT code, with the same PAW files. A threshold shift is the vacuum step of a blank, which is the same stack with a layer of HfO₂, less this stack's.", "check_against_measurements": "This method missed its check: for six elements, differences between mean shifts were 0.32 V off, where 0.25 was allowed and predicting no change gives 0.44. That supports a large change's direction, and not its size. The other quantities are unchecked. No measured shift was compared for Ag. No measured shift was compared for B.", "limits": "There is no silicon channel, gate metal or fixed charge, and the layer was put at the interface by hand. The potentials have no explicit long-range electrostatics. PET-MAD's energies favour large dipoles more than r²SCAN's do, so it probably exaggerates differences between layers. The slab's free faces can set its gap. The melt's height is fixed by an assumed volume for each oxide, which the added thickness mostly repeats.", "note": "This is one small glass. Its step scatters from glass to glass by 0.6 to 1.2 V, depending on the layer, so only the mean of many is a prediction. A state's shares are as the DFT code divides it among the atoms, and another division would give other shares.", "zero_of_the_shifts": "The blank only adds HfO₂ to HfO₂, which should shift nothing, yet its vacuum step lies 0.26 ± 0.05 V from that of the stack with no layer, for an unknown cause. So the zero of these shifts is unsure by about that much, and those from the blank were mostly more negative than the measured ones.", "threshold_shift_of_all_cells_V": {"mean": -0.613, "standard_error": 0.095, "cells": 127, "mean_from_the_stack_with_no_layer": -0.352}, "r2SCAN": {"vacuum_step_hafnia_less_silica_eV": -0.645, "slab_gap_eV": 3.516, "highest_filled_state_shares": {"O": 0.43, "Si": 0.0, "Hf": 0.03, "B": 0.01, "Ag": 0.53}, "lowest_empty_state_shares": {"O": 0.56, "Si": 0.12, "Hf": 0.04, "B": 0.03, "Ag": 0.25}, "threshold_shift_V": -1.196, "largest_force_left_eV_per_angstrom": 0.073, "dopants": {"Ag": {"effective_coordination_number": 3.97, "oxygen_bond_angstrom": 2.381, "share_of_its_oxygens_on_Si": 0.44, "share_of_its_oxygens_on_Hf": 0.56}, "B": {"effective_coordination_number": 2.95, "oxygen_bond_angstrom": 1.371, "share_of_its_oxygens_on_Si": 0.35, "share_of_its_oxygens_on_Hf": 0.65}}, "Si_O_Si_bridges": 43, "oxygens_on_one_Si": 10, "O_O_bonds": 0}, "structure_from_the_learned_potentials": {"cell_angstrom": [10.5, 10.5, 29.0], "elements": "O Si O Si O O Si Si O Si O Si O O O O Si O O O O Si Si O O O Si O O O O O Si O O O O Si O O O O Si O O Si Si Si O O O Si O O Si O O O O O O Si Si O O O O O Si Si Si Si O Hf O O Hf O O O Hf Hf O O O Hf O Hf O Hf O O Hf O O O O Hf O O O O O Hf Hf O O Hf Hf O O Hf Hf O Hf O O Hf O O O O O O O O Hf O Hf O Hf O O O O O O Hf O O O Hf Hf Hf O O B B O O Ag O B B B Ag O O O O B O", "tags": "001110000111110001010111100110010101011101101011111100110110000000000011112222222112121111212222121111112121222222222121111222211122121211112111111111111111111111", "positions_angstrom": [[10.264, 2.8, 5.606], [2.263, 7.018, 7.15], [2.315, 4.231, 13.112], [6.518, 8.471, 15.158], [3.822, 6.577, 11.237], [3.798, 2.827, 8.395], [10.419, 5.594, 7.645], [8.931, 3.667, 6.114], [3.517, 6.931, 6.147], [4.62, 6.242, 12.685], [5.986, 2.007, 9.892], [4.365, 2.408, 9.828], [7.861, 4.219, 11.882], [3.738, 2.027, 13.089], [2.628, 7.058, 8.73], [5.298, 7.05, 7.971], [6.586, 6.3, 8.563], [5.259, 8.473, 16.136], [7.691, 7.498, 8.628], [8.615, 6.537, 10.849], [1.378, 5.684, 6.967], [0.671, 1.312, 12.118], [5.768, 9.987, 12.814], [9.196, 2.723, 10.191], [0.295, 0.21, 11.044], [4.754, 1.205, 6.453], [3.985, 2.627, 6.79], [6.135, 10.096, 11.219], [1.558, 0.533, 13.261], [5.816, 10.239, 8.424], [1.142, 0.468, 6.236], [4.17, 10.056, 12.988], [9.658, 3.0, 8.676], [1.748, 2.839, 14.989], [2.437, 2.69, 6.242], [1.685, 2.367, 11.409], [10.167, 6.987, 8.422], [7.292, 5.692, 11.318], [3.941, 3.493, 10.958], [6.298, 8.663, 13.559], [7.506, 3.908, 5.328], [1.858, 8.52, 10.719], [5.558, 0.386, 9.909], [3.308, 9.922, 7.546], [9.847, 2.19, 12.566], [5.055, 7.336, 6.383], [0.651, 9.452, 10.12], [9.047, 7.425, 9.528], [6.421, 5.517, 9.963], [4.41, 3.858, 15.703], [9.674, 8.762, 10.118], [2.916, 3.088, 12.164], [1.452, 8.335, 6.642], [1.031, 9.946, 8.642], [2.485, 7.036, 10.367], [3.967, 0.818, 10.127], [5.306, 8.948, 6.16], [1.342, 5.945, 10.744], [6.235, 6.404, 12.311], [5.923, 6.235, 5.518], [10.247, 4.506, 8.828], [1.723, 9.815, 7.221], [6.281, 4.722, 6.089], [6.855, 5.044, 7.579], [4.933, 3.802, 6.161], [8.547, 2.899, 7.497], [9.44, 5.187, 6.424], [0.447, 2.175, 8.091], [0.943, 2.064, 6.521], [4.836, 10.209, 7.118], [3.148, 0.617, 13.678], [9.356, 3.476, 11.646], [4.732, 2.706, 18.991], [1.899, 6.994, 14.615], [0.581, 6.46, 23.608], [0.576, 8.902, 23.67], [9.331, 2.514, 23.247], [2.327, 6.51, 21.65], [4.077, 6.459, 23.607], [2.328, 1.262, 21.666], [2.327, 7.756, 23.239], [1.787, 1.402, 16.342], [10.416, 2.529, 19.114], [9.327, 9.234, 21.857], [1.856, 5.178, 15.194], [5.83, 2.514, 23.248], [5.703, 10.4, 18.047], [5.973, 1.34, 19.559], [2.573, 5.299, 17.846], [2.23, 6.296, 19.44], [5.824, 6.514, 21.649], [10.354, 1.083, 16.325], [0.58, 5.097, 22.132], [2.328, 3.98, 21.85], [7.579, 8.902, 23.672], [0.578, 3.659, 23.666], [7.496, 10.336, 19.946], [9.328, 7.758, 23.24], [7.796, 2.459, 19.623], [4.065, 0.247, 20.049], [4.06, 5.295, 20.027], [4.191, 7.721, 19.024], [2.428, 2.518, 17.86], [5.763, 6.368, 19.538], [4.078, 10.349, 22.148], [1.307, 7.723, 18.354], [9.331, 6.51, 21.653], [2.377, 1.175, 19.488], [7.579, 10.35, 22.15], [5.83, 3.985, 21.853], [7.579, 1.217, 23.625], [2.329, 2.512, 23.248], [0.578, 10.349, 22.149], [9.332, 3.98, 21.848], [7.582, 5.096, 22.129], [0.582, 1.215, 23.625], [4.076, 8.9, 23.668], [9.355, 0.878, 19.441], [4.079, 1.214, 23.623], [3.196, 0.435, 15.264], [5.667, 5.236, 17.831], [7.048, 7.467, 18.288], [8.318, 0.986, 17.518], [5.829, 9.238, 21.86], [7.582, 3.659, 23.663], [5.829, 1.266, 21.666], [5.827, 7.756, 23.239], [8.772, 4.773, 17.555], [7.542, 9.41, 17.937], [0.717, 0.163, 20.05], [4.078, 5.096, 22.131], [2.327, 9.235, 21.857], [7.515, 5.267, 20.048], [9.329, 1.261, 21.667], [9.379, 9.453, 18.498], [7.576, 6.462, 23.603], [2.496, 10.474, 17.842], [4.042, 9.121, 17.628], [0.502, 5.235, 19.975], [7.597, 7.38, 15.581], [4.077, 3.657, 23.664], [9.161, 4.081, 19.354], [3.975, 3.993, 17.661], [7.302, 5.789, 16.77], [6.499, 4.845, 15.204], [8.277, 1.474, 15.191], [5.238, 4.496, 14.827], [1.408, 7.819, 16.987], [7.305, 9.896, 15.602], [6.593, 0.684, 13.666], [6.213, 2.842, 12.797], [10.345, 4.678, 11.988], [1.988, 4.053, 14.471], [7.388, 0.545, 14.818], [9.017, 1.201, 16.371], [9.774, 7.627, 19.708], [2.685, 8.06, 16.428], [3.785, 7.085, 13.773], [4.817, 4.75, 13.478], [0.498, 7.581, 16.017], [0.675, 5.778, 11.936], [0.826, 6.65, 12.972]]}, "structure_after_r2SCAN": {"cell_angstrom": [10.5, 10.5, 29.0], "elements": "O Si O Si O O Si Si O Si O Si O O O O Si O O O O Si Si O O O Si O O O O O Si O O O O Si O O O O Si O O Si Si Si O O O Si O O Si O O O O O O Si Si O O O O O Si Si Si Si O Hf O O Hf O O O Hf Hf O O O Hf O Hf O Hf O O Hf O O O O Hf O O O O O Hf Hf O O Hf Hf O O Hf Hf O Hf O O Hf O O O O O O O O Hf O Hf O Hf O O O O O O Hf O O O Hf Hf Hf O O B B O O Ag O B B B Ag O O O O B O", "tags": "001110000111110001010111100110010101011101101011111100110110000000000011112222222112121111212222121111112121222222222121111222211122121211112111111111111111111111", "positions_angstrom": [[10.264, 2.8, 5.606], [2.263, 7.018, 7.15], [2.304, 4.455, 12.914], [6.486, 8.659, 15.0], [3.818, 6.624, 11.193], [3.798, 2.827, 8.395], [10.419, 5.594, 7.645], [8.931, 3.667, 6.114], [3.517, 6.931, 6.147], [4.593, 6.325, 12.65], [6.004, 2.058, 9.832], [4.388, 2.459, 9.82], [7.849, 4.254, 11.868], [3.715, 2.19, 13.042], [2.628, 7.058, 8.73], [5.298, 7.05, 7.971], [6.586, 6.3, 8.563], [5.241, 8.786, 15.983], [7.691, 7.498, 8.628], [8.611, 6.557, 10.84], [1.378, 5.684, 6.967], [0.678, 1.371, 12.1], [5.711, 10.102, 12.697], [9.17, 2.733, 10.18], [0.325, 0.24, 11.044], [4.754, 1.205, 6.453], [3.985, 2.627, 6.79], [6.13, 10.124, 11.128], [1.561, 0.618, 13.261], [5.816, 10.239, 8.424], [1.142, 0.468, 6.236], [4.122, 10.202, 12.91], [9.658, 3.0, 8.676], [1.616, 3.027, 14.678], [2.437, 2.69, 6.242], [1.674, 2.431, 11.374], [10.167, 6.987, 8.422], [7.284, 5.727, 11.316], [3.948, 3.579, 10.894], [6.248, 8.781, 13.407], [7.506, 3.908, 5.328], [1.848, 8.532, 10.716], [5.562, 0.447, 9.863], [3.308, 9.922, 7.546], [9.84, 2.221, 12.537], [5.055, 7.336, 6.383], [0.649, 9.472, 10.125], [9.048, 7.441, 9.524], [6.415, 5.529, 9.963], [4.223, 4.097, 15.69], [9.674, 8.783, 10.106], [2.895, 3.217, 12.084], [1.452, 8.335, 6.642], [1.031, 9.946, 8.642], [2.47, 7.053, 10.351], [3.981, 0.876, 10.124], [5.306, 8.948, 6.16], [1.334, 5.942, 10.675], [6.222, 6.451, 12.292], [5.923, 6.235, 5.518], [10.247, 4.506, 8.828], [1.723, 9.815, 7.221], [6.281, 4.722, 6.089], [6.855, 5.044, 7.579], [4.933, 3.802, 6.161], [8.547, 2.899, 7.497], [9.44, 5.187, 6.424], [0.447, 2.175, 8.091], [0.943, 2.064, 6.521], [4.836, 10.209, 7.118], [3.154, 0.778, 13.648], [9.333, 3.502, 11.629], [4.27, 2.992, 18.985], [1.814, 7.181, 14.438], [0.394, 6.876, 23.35], [0.389, 9.318, 23.412], [9.144, 2.93, 22.989], [2.14, 6.925, 21.392], [3.889, 6.875, 23.349], [2.141, 1.678, 21.408], [2.14, 8.171, 22.981], [1.651, 1.707, 16.148], [10.201, 2.948, 18.87], [9.14, 9.65, 21.599], [1.75, 5.362, 15.014], [5.643, 2.93, 22.99], [5.528, 10.861, 17.765], [5.789, 1.766, 19.323], [2.344, 5.731, 17.614], [2.029, 6.759, 19.193], [5.637, 6.929, 21.391], [10.217, 1.412, 16.159], [0.393, 5.513, 21.874], [2.141, 4.396, 21.592], [7.392, 9.318, 23.414], [0.391, 4.075, 23.408], [7.284, 10.747, 19.698], [9.141, 8.174, 22.982], [7.551, 2.881, 19.375], [3.91, 0.552, 19.813], [3.856, 5.692, 19.737], [4.032, 8.146, 18.74], [2.186, 2.916, 17.589], [5.58, 6.805, 19.283], [3.891, 10.765, 21.89], [1.16, 8.175, 18.082], [9.144, 6.926, 21.395], [2.295, 1.593, 19.257], [7.392, 10.766, 21.892], [5.642, 4.401, 21.595], [7.392, 1.633, 23.367], [2.142, 2.928, 22.99], [0.391, 10.765, 21.89], [9.145, 4.396, 21.59], [7.394, 5.512, 21.871], [0.394, 1.631, 23.366], [3.889, 9.316, 23.41], [9.194, 1.284, 19.203], [3.892, 1.63, 23.365], [3.228, 0.695, 15.239], [5.484, 5.577, 17.662], [6.898, 7.843, 18.054], [8.133, 1.39, 17.289], [5.642, 9.654, 21.602], [7.395, 4.075, 23.404], [5.642, 1.682, 21.408], [5.64, 8.172, 22.981], [8.685, 5.111, 17.331], [7.34, 9.811, 17.75], [0.55, 0.612, 19.804], [3.891, 5.512, 21.873], [2.14, 9.651, 21.599], [7.332, 5.686, 19.79], [9.142, 1.677, 21.409], [9.193, 9.859, 18.261], [7.389, 6.878, 23.345], [2.334, 10.856, 17.648], [3.893, 9.549, 17.341], [0.314, 5.67, 19.726], [7.509, 7.499, 15.322], [3.89, 4.073, 23.406], [9.002, 4.494, 19.151], [3.738, 4.406, 17.626], [7.16, 6.034, 16.612], [6.393, 4.909, 15.161], [8.167, 1.72, 14.953], [5.109, 4.626, 14.811], [1.288, 8.195, 16.718], [7.336, 10.071, 15.403], [6.525, 0.818, 13.497], [6.175, 3.016, 12.861], [10.321, 4.706, 11.942], [1.894, 4.266, 14.252], [7.348, 0.721, 14.621], [8.879, 1.534, 16.168], [9.534, 8.007, 19.421], [2.562, 8.452, 16.151], [3.762, 7.212, 13.702], [4.741, 4.847, 13.442], [0.399, 7.848, 15.759], [0.64, 5.812, 11.856], [0.742, 6.763, 12.824]]}, "run_times": ["melt and quench of 2 cells with the learned potential PET-MAD, 64 runs (162 atoms): 2,825 to 5,617 s each on 4 vCPUs (AMD EPYC, Intel Xeon).", "r²SCAN relaxation, 127 runs (162 atoms): 125 to 1,172 s each on 16 vCPUs (AMD EPYC, Intel Xeon).", "HSE06 single point, 4 runs (162 atoms): 470 to 717 s each on 16 vCPUs (AMD EPYC, Intel Xeon)."]}